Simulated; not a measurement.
{"formula": "AgCuScSe3", "space_group": "Cmcm", "property": "electric field gradients and quadrupole couplings", "method": {"name": "r²SCAN+rVV10", "program": "dft", "known_error": "In our tests on 74 crystals, 83 quadrupole couplings of various elements lay typically 10% from the measured ones, and within 25% four times in five, though small ones can be far off."}, "notes": ["The gradients are for atoms at rest. Vzz is the tensor's principal value of largest size. A coupling is the size of eQVzz/h, for the isotope's tabulated quadrupole moment Q (Stone, IAEA, INDC(NDS)-0833, 2021). A site's number counts its element's sites in the structure's order."], "caution": "Some of these results are doubtful; see the notes after them.", "structure": {"cell": {"a": 3.737, "b": 12.91, "c": 10.078}, "sites": [["Ag", "4c", 0, 0.218, 0.25], ["Cu", "4c", 0, 0.5268, 0.25], ["Sc", "4a", 0, 0, 0], ["Se", "4c", 0, 0.907, 0.25], ["Se", "8f", 0, 0.3592, 0.5626]], "relaxed_in": "r²SCAN+rVV10", "starting_structure": "a calculated one from the Open Quantum Materials Database"}, "values": {"sites": {"Ag": {"Vzz_1e21_V_per_m2": 2.4, "asymmetry": 0.74}, "Cu": {"Vzz_1e21_V_per_m2": 1.07, "asymmetry": 0.61, "Vzz_axis": "along b", "isotope": "63Cu", "quadrupole_coupling_size_MHz": 5.72, "highest_NQR_line_MHz": 3.03}, "Sc": {"Vzz_1e21_V_per_m2": 1.64, "asymmetry": 0.44, "isotope": "45Sc", "quadrupole_coupling_size_MHz": 8.74, "highest_NQR_line_MHz": 1.84}, "Se1": {"Vzz_1e21_V_per_m2": 11.0, "asymmetry": 0.18}, "Se2": {"Vzz_1e21_V_per_m2": 10.2, "asymmetry": 0.5}}}, "ground_state": {"method": "r²SCAN+rVV10", "program": "dft", "energy_above_hull_meV_per_atom": 97, "magnetic_order": "none"}, "notes_on_the_results": {"notes": ["By Löwdin's projections, Cu's d orbitals hold 9.68 electrons, and dxy + dx²−y² − (dxz + dyz)/2 − dz² is +0.04, with z along the axis of Vzz. These counts move charge from anions to cations, so they compare only between sites with like neighbours, and to about 0.03 electron. A positive imbalance makes Vzz more positive, but uneven p orbitals, which aren't counted, often outweigh it.", "At Ag, Sc, Se1 and Se2, a coarser mesh of k-points may change the gradient by up to a quarter, or by 0.04 × 10²¹ V/m² where it is small."]}, "run_times": {"this_property": ["r²SCAN+rVV10 single point with electric field gradients, 2 runs (12 atoms): 21 s (432 k-points) and 30 s (800 k-points) on 16 vCPUs (Intel Xeon).", "r²SCAN+rVV10 single point (12 atoms, 432 k-points): 25 s on 16 vCPUs (Intel Xeon).", "Together these used 20 vCPU-minutes."]}}